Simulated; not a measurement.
{"formula": "Ba2PdPt4In3", "space_group": "P-4m2", "property": "plasma frequency and Fermi velocity", "method": {"name": "r²SCAN", "program": "The DFT code and BoltzTraP2 26.3.1", "known_error": "In our tests on 28 metals, its plasma frequencies missed the measured ones by 13% in the median and were mostly too high, most of all in the magnets Fe and FeSn, at 1.7 and 2.6 times the measured."}, "notes": ["BoltzTraP2 interpolated the bands from 98 irreducible k-points. The sums over the Fermi surface are at 300 K, without spin–orbit coupling. The plasma frequency is Drude's, unscreened. All electrons are taken to have one mean free path λ, which isn't calculated. Correlations that make electrons heavier are left out."], "values": {"plasma_frequency_eV": 3.51, "rms_fermi_velocity_1e5_m_per_s": 4.95, "resistivity_times_mean_free_path_1e-16_ohm_m2": 21.1, "lowest_plasma_frequency_eV": 2.18, "highest_plasma_frequency_eV": 4.01, "resistivity_times_mean_free_path_along_best_axis_1e-16_ohm_m2": 16.7, "resistivity_times_mean_free_path_along_worst_axis_1e-16_ohm_m2": 45.0}, "structure": {"cell": {"a": 4.609, "c": 11.097}, "sites": [["Ba", "2g", 0, 0.5, 0.2445], ["Pd", "1a", 0, 0, 0], ["Pt", "1c", 0.5, 0.5, 0.5], ["Pt", "1d", 0, 0, 0.5], ["Pt", "2g", 0, 0.5, 0.8633], ["In", "1b", 0.5, 0.5, 0], ["In", "2g", 0, 0.5, 0.6234]], "relaxed_in": "r²SCAN", "starting_structure": "a calculated one from the Alexandria database"}, "ground_state": {"method": "r²SCAN", "program": "dft", "energy_above_hull_meV_per_atom": 88, "magnetic_order": "none"}, "notes_on_the_results": {"notes": ["The plasma frequency is 4.01 eV in the ab plane and 2.18 along c, with a root mean square of 3.51. On their own k-mesh, these sums have 0.45 states per eV and atom at the Fermi level.", "The resistivity times λ is 16.7 × 10⁻¹⁶ Ω m² in the ab plane and 45.0 along c, with a harmonic mean of 21.1."]}, "run_times": {"this_property": ["r²SCAN single point with band energies (10 atoms, 196 k-points, bands at 40 k-points): 44 s on 4 vCPUs (Intel Xeon).", "r²SCAN single point with band energies, 2 runs (10 atoms, 196 k-points): 26 s (bands at 98 k-points) and 49 s (bands at 320 k-points) on 16 vCPUs (Intel Xeon).", "BoltzTraP2, band interpolation and Boltzmann transport, 2 runs (10 atoms, 10 bands): 6 s (40 irreducible k-points) and 8 s (98 irreducible k-points) on 4 vCPUs (Intel Xeon).", "Together these used 24 vCPU-minutes."]}}